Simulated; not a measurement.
{"material": "amorphous SiO₂/largely crystalline HfO₂ with an oxide layer of 75% Al and 25% Hg", "family": "dipole layers between amorphous silica and largely crystalline hafnia", "design": {"dopant": "Al", "codopant": "Hg", "share": 25}, "added_cations_1e14_per_cm2": {"Al": 5.44, "Hg": 1.81}, "method": "Learned potentials made this structure. NEP89 quenched the two films, and PET-MAD relaxed them, and then, with every mass set to 25 u, melted the middle of the stack at 5000 K, held it at 3200 K for 4.5 ps, cooled it to 1400 K in 9 ps and then to 100 K, and relaxed it. r²SCAN at 500 eV (PAW, Γ point, dipole correction) then relaxed it for up to 12 steps, towards 0.12 eV/Å. Atoms tagged 0 stayed where the potentials put them, and those tagged 2 moved as one body. The undoped stacks' and crystalline oxides' values were calculated beforehand in the DFT code, with the same PAW files. A threshold shift is the vacuum step of a blank, which is the same stack with a layer of HfO₂, less this stack's.", "check_against_measurements": "This method missed its check: for six elements, differences between mean shifts were 0.32 V off, where 0.25 was allowed and predicting no change gives 0.44. That supports a large change's direction, and not its size. The other quantities are unchecked. Measured with Al alone, in other stacks: +40 mV for each 10¹⁴/cm² (Suarez-Segovia et al., IEEE Electron Device Letters), and +0.12 V for 0.56 nm of its oxide (Zheng et al., IEEE Transactions on Electron Devices, 2022). No measured shift was compared for Hg.", "limits": "There is no silicon channel, gate metal or fixed charge, and the layer was put at the interface by hand. The potentials have no explicit long-range electrostatics. PET-MAD's energies favour large dipoles more than r²SCAN's do, so it probably exaggerates differences between layers. The slab's free faces can set its gap. The melt's height is fixed by an assumed volume for each oxide, which the added thickness mostly repeats.", "note": "This is one small glass. Its step scatters from glass to glass by 0.6 to 1.2 V, depending on the layer, so only the mean of many is a prediction. A state's shares are as the DFT code divides it among the atoms, and another division would give other shares.", "zero_of_the_shifts": "The blank only adds HfO₂ to HfO₂, which should shift nothing, yet its vacuum step lies 0.26 ± 0.05 V from that of the stack with no layer, for an unknown cause. So the zero of these shifts is unsure by about that much, and those from the blank were mostly more negative than the measured ones.", "threshold_shift_of_all_cells_V": {"mean": -0.363, "standard_error": 0.088, "cells": 101, "mean_from_the_stack_with_no_layer": -0.082}, "r2SCAN": {"vacuum_step_hafnia_less_silica_eV": -0.389, "slab_gap_eV": 2.196, "highest_filled_state_shares": {"Si": 0.0, "O": 0.95, "Hf": 0.05, "Al": 0.0, "Hg": 0.0}, "lowest_empty_state_shares": {"Si": 0.02, "O": 0.48, "Hf": 0.03, "Al": 0.02, "Hg": 0.46}, "threshold_shift_V": -1.389, "largest_force_left_eV_per_angstrom": 0.617, "dopants": {"Al": {"effective_coordination_number": 4.03, "oxygen_bond_angstrom": 1.784, "share_of_its_oxygens_on_Si": 0.33, "share_of_its_oxygens_on_Hf": 0.61}, "Hg": {"effective_coordination_number": 2.81, "oxygen_bond_angstrom": 2.141, "share_of_its_oxygens_on_Si": 0.71, "share_of_its_oxygens_on_Hf": 0.43}}, "Si_O_Si_bridges": 42, "oxygens_on_one_Si": 11, "O_O_bonds": 0}, "structure_from_the_learned_potentials": {"cell_angstrom": [10.5, 10.5, 28.0], "elements": "Si O O Si O O O O O O O O O O Si O O O O Si O Si O Si O O O Si O O Si O Si Si O O O O O Si O O Si Si Si Si Si O O O O O O Si Si O O O Si Si Si Si O O O O O O Si Si O O O O O Hf O O Hf Hf O O O Hf Hf O Hf O Hf O O Hf O O O O O O O O O O Hf Hf O Hf O Hf Hf Hf O O Hf O O O O O O O O Hf O O O O O O Hf O O Hf O Hf Hf O Hf O Hf Hf Hf O O O Al Al Hg O O O O Al O O Hg O O Al O O O Al Al", "tags": "0110000011001011011111110101001001100110111010111110011011000011000001101222211212122212221112222212212111211111211122111211212112221111222121221111111111111111111", "positions_angstrom": [[5.218, 5.362, 7.874], [1.143, 8.311, 12.794], [6.857, 2.529, 10.628], [4.324, 3.213, 5.985], [1.137, 1.319, 5.801], [6.629, 0.207, 6.003], [0.399, 10.289, 7.955], [4.559, 6.758, 7.315], [2.219, 5.504, 8.513], [1.742, 7.041, 17.241], [2.836, 3.386, 5.343], [2.194, 7.564, 6.531], [1.906, 0.066, 11.758], [7.838, 1.337, 8.12], [2.517, 4.016, 8.624], [7.94, 6.402, 9.01], [4.456, 1.588, 6.114], [8.796, 8.855, 9.41], [6.671, 7.43, 10.918], [4.862, 2.53, 13.52], [5.331, 5.513, 9.452], [4.87, 9.423, 9.125], [4.86, 9.874, 10.685], [7.096, 3.524, 11.914], [0.028, 6.51, 5.382], [4.071, 3.728, 12.684], [10.154, 7.907, 7.536], [0.883, 9.38, 11.527], [5.563, 3.87, 5.109], [4.366, 4.037, 7.407], [9.727, 5.114, 11.843], [4.326, 9.26, 6.162], [7.028, 4.199, 5.811], [8.988, 5.172, 8.927], [9.201, 6.502, 12.506], [3.38, 8.829, 8.527], [7.637, 2.713, 6.019], [6.186, 8.494, 8.769], [4.824, 1.118, 12.656], [1.472, 2.885, 6.079], [4.303, 6.28, 11.771], [0.871, 8.728, 10.03], [7.49, 7.862, 9.531], [0.607, 7.782, 6.212], [4.074, 5.307, 13.08], [0.201, 0.11, 6.334], [8.808, 0.501, 11.877], [6.466, 4.957, 11.668], [8.663, 3.876, 12.178], [9.13, 1.142, 13.332], [7.238, 0.071, 11.771], [1.792, 2.91, 7.671], [9.182, 0.542, 6.022], [5.684, 6.122, 10.915], [8.051, 2.169, 9.525], [9.522, 5.233, 7.432], [6.49, 2.937, 13.326], [3.134, 3.287, 9.901], [10.381, 8.952, 8.768], [7.81, 1.194, 6.519], [5.103, 0.162, 6.555], [3.623, 8.076, 7.101], [8.456, 3.648, 9.05], [9.111, 1.373, 10.501], [5.194, 0.178, 8.163], [0.514, 9.245, 5.498], [6.644, 5.122, 7.106], [0.252, 3.848, 5.606], [9.777, 5.136, 5.845], [5.643, 10.302, 12.08], [9.944, 5.312, 10.237], [8.309, 4.967, 5.123], [8.988, 7.129, 17.202], [5.36, 8.35, 21.066], [5.361, 5.631, 20.882], [1.863, 6.886, 22.464], [1.862, 5.632, 20.882], [5.475, 4.0, 17.431], [8.846, 5.755, 18.725], [5.358, 1.63, 22.455], [7.259, 9.721, 19.094], [3.608, 0.337, 22.82], [3.559, 9.695, 19.174], [7.109, 9.468, 21.352], [0.11, 4.223, 21.37], [1.857, 3.105, 21.073], [3.46, 8.27, 17.558], [7.107, 2.777, 22.89], [8.857, 1.63, 22.458], [8.86, 3.108, 21.077], [5.338, 9.188, 17.446], [3.818, 2.73, 16.992], [9.37, 1.693, 16.604], [7.109, 8.032, 22.886], [1.853, 0.382, 20.869], [8.864, 5.636, 20.888], [8.857, 0.383, 20.869], [1.862, 8.352, 21.066], [3.497, 8.0, 15.144], [0.108, 2.777, 22.891], [5.358, 0.379, 20.868], [7.259, 1.752, 18.636], [3.61, 4.22, 21.362], [1.91, 0.581, 18.674], [0.077, 4.421, 18.974], [5.202, 5.654, 18.734], [3.611, 8.034, 22.885], [1.917, 5.655, 18.746], [8.952, 0.356, 15.195], [0.376, 3.132, 17.262], [7.12, 4.49, 19.32], [3.611, 4.479, 19.3], [5.361, 6.884, 22.465], [0.083, 6.906, 19.185], [3.552, 6.99, 19.105], [3.623, 1.69, 18.833], [7.107, 0.336, 22.825], [3.613, 5.589, 22.837], [6.592, 7.79, 15.479], [4.719, 6.599, 16.982], [7.103, 0.042, 15.195], [3.611, 9.468, 21.348], [0.142, 1.733, 18.867], [1.79, 9.549, 17.289], [7.111, 5.589, 22.842], [0.048, 9.681, 19.218], [8.861, 8.355, 21.074], [0.538, 6.846, 14.64], [8.954, 0.616, 18.647], [5.36, 3.104, 21.071], [0.118, 5.589, 22.845], [1.857, 1.63, 22.457], [0.187, 4.059, 15.362], [5.348, 0.397, 18.641], [7.243, 8.394, 17.432], [6.972, 6.896, 18.695], [0.112, 9.47, 21.35], [0.105, 0.335, 22.826], [8.863, 6.887, 22.47], [0.159, 8.252, 17.737], [7.11, 4.222, 21.367], [8.843, 8.863, 14.212], [3.608, 2.778, 22.886], [0.115, 8.033, 22.884], [0.954, 5.105, 14.204], [5.008, 6.998, 15.318], [2.482, 1.656, 10.76], [9.025, 9.661, 17.068], [2.616, 5.766, 13.75], [0.555, 4.65, 12.588], [8.484, 4.19, 17.243], [9.949, 7.712, 13.483], [2.126, 4.257, 17.253], [4.206, 2.591, 14.963], [8.427, 4.187, 14.959], [5.707, 9.113, 13.155], [5.25, 1.365, 16.985], [7.039, 3.35, 17.962], [1.879, 1.776, 16.944], [5.151, 5.693, 14.2], [9.808, 9.706, 11.803], [7.0, 9.014, 14.31], [2.163, 7.492, 14.157]]}, "structure_after_r2SCAN": {"cell_angstrom": [10.5, 10.5, 28.0], "elements": "Si O O Si O O O O O O O O O O Si O O O O Si O Si O Si O O O Si O O Si O Si Si O O O O O Si O O Si Si Si Si Si O O O O O O Si Si O O O Si Si Si Si O O O O O O Si Si O O O O O Hf O O Hf Hf O O O Hf Hf O Hf O Hf O O Hf O O O O O O O O O O Hf Hf O Hf O Hf Hf Hf O O Hf O O O O O O O O Hf O O O O O O Hf O O Hf O Hf Hf O Hf O Hf Hf Hf O O O Al Al Hg O O O O Al O O Hg O O Al O O O Al Al", "tags": "0110000011001011011111110101001001100110111010111110011011000011000001101222211212122212221112222212212111211111211122111211212112221111222121221111111111111111111", "positions_angstrom": [[5.218, 5.362, 7.874], [1.184, 8.142, 12.703], [6.779, 2.443, 10.582], [4.324, 3.213, 5.985], [1.137, 1.319, 5.801], [6.629, 0.207, 6.003], [0.399, 10.289, 7.955], [4.559, 6.758, 7.315], [2.323, 5.462, 8.599], [1.91, 6.659, 16.868], [2.836, 3.386, 5.343], [2.194, 7.564, 6.531], [2.154, -0.167, 11.658], [7.838, 1.337, 8.12], [2.576, 3.963, 8.644], [8.024, 6.408, 9.063], [4.456, 1.588, 6.114], [8.805, 8.87, 9.416], [6.66, 7.408, 10.89], [4.928, 2.365, 13.473], [5.393, 5.47, 9.438], [4.894, 9.39, 9.08], [4.911, 9.846, 10.615], [7.104, 3.455, 11.831], [0.028, 6.51, 5.382], [4.148, 3.501, 12.55], [10.154, 7.907, 7.536], [1.004, 9.265, 11.463], [5.563, 3.87, 5.109], [4.366, 4.037, 7.407], [9.814, 4.883, 11.71], [4.326, 9.26, 6.162], [7.028, 4.199, 5.811], [8.976, 5.124, 8.908], [9.285, 6.295, 12.286], [3.38, 8.829, 8.527], [7.637, 2.713, 6.019], [6.218, 8.47, 8.72], [4.946, 0.987, 12.596], [1.472, 2.885, 6.079], [4.311, 6.119, 11.713], [0.905, 8.604, 9.969], [7.508, 7.858, 9.526], [0.607, 7.782, 6.212], [4.095, 5.07, 12.964], [0.201, 0.11, 6.334], [8.89, 0.504, 11.765], [6.568, 4.929, 11.633], [8.697, 3.698, 12.039], [9.175, 1.135, 13.237], [7.348, -0.048, 11.679], [1.792, 2.91, 7.671], [9.182, 0.542, 6.022], [5.724, 6.067, 10.9], [8.004, 2.179, 9.494], [9.522, 5.233, 7.432], [6.563, 2.843, 13.267], [3.223, 3.16, 9.857], [10.381, 8.952, 8.768], [7.81, 1.194, 6.519], [5.103, 0.162, 6.555], [3.623, 8.076, 7.101], [8.264, 3.682, 9.002], [9.12, 1.433, 10.429], [5.194, 0.178, 8.163], [0.514, 9.245, 5.498], [6.644, 5.122, 7.106], [0.252, 3.848, 5.606], [9.777, 5.136, 5.845], [5.737, 10.198, 11.986], [10.051, 5.061, 10.111], [8.309, 4.967, 5.123], [9.018, 6.646, 16.85], [5.474, 7.785, 20.673], [5.475, 5.066, 20.489], [1.977, 6.32, 22.07], [1.976, 5.067, 20.489], [5.586, 3.878, 16.986], [8.895, 5.19, 18.33], [5.472, 1.065, 22.062], [7.362, 9.199, 18.745], [3.722, -0.228, 22.427], [3.661, 9.198, 18.813], [7.223, 8.903, 20.959], [0.224, 3.658, 20.976], [1.971, 2.54, 20.68], [3.595, 7.91, 17.232], [7.221, 2.212, 22.496], [8.971, 1.065, 22.065], [8.974, 2.543, 20.684], [5.453, 9.023, 16.999], [3.89, 2.561, 16.958], [9.521, 1.277, 16.332], [7.223, 7.467, 22.492], [1.967, -0.184, 20.475], [8.978, 5.071, 20.495], [8.971, -0.182, 20.476], [1.976, 7.787, 20.672], [3.645, 7.702, 14.9], [0.222, 2.212, 22.498], [5.472, -0.186, 20.475], [7.473, 1.283, 18.471], [3.724, 3.655, 20.969], [2.01, 0.088, 18.314], [0.179, 3.899, 18.617], [5.373, 5.267, 18.403], [3.725, 7.468, 22.491], [2.007, 5.248, 18.366], [9.077, -0.009, 14.941], [0.49, 2.671, 16.971], [7.184, 3.943, 18.926], [3.735, 3.896, 18.796], [5.475, 6.319, 22.071], [0.188, 6.368, 18.726], [3.656, 6.479, 18.712], [3.776, 1.161, 18.488], [7.221, -0.23, 22.432], [3.727, 5.023, 22.444], [6.793, 7.509, 15.079], [5.151, 6.514, 16.742], [7.225, -0.16, 14.874], [3.725, 8.903, 20.955], [0.268, 1.217, 18.554], [1.865, 9.146, 16.863], [7.225, 5.024, 22.449], [0.168, 9.133, 18.822], [8.975, 7.79, 20.681], [0.583, 6.567, 14.495], [9.078, 0.116, 18.364], [5.474, 2.539, 20.677], [0.232, 5.024, 22.452], [1.971, 1.065, 22.063], [0.178, 3.648, 15.113], [5.552, 0.046, 18.317], [7.268, 7.88, 17.141], [7.135, 6.43, 18.493], [0.226, 8.905, 20.957], [0.219, -0.23, 22.432], [8.977, 6.322, 22.077], [0.23, 7.754, 17.322], [7.224, 3.657, 20.974], [8.947, 8.645, 13.87], [3.722, 2.213, 22.492], [0.229, 7.468, 22.491], [1.007, 4.788, 14.11], [5.195, 6.78, 15.025], [2.602, 1.499, 10.693], [9.062, 9.197, 16.704], [2.643, 5.492, 13.635], [0.62, 4.403, 12.465], [8.47, 3.632, 16.877], [10.04, 7.418, 13.316], [2.178, 3.948, 16.804], [4.232, 2.37, 14.876], [8.505, 3.383, 14.716], [5.745, 8.941, 12.966], [5.692, 1.472, 16.909], [6.961, 2.774, 17.543], [2.043, 1.427, 16.706], [5.21, 5.38, 14.051], [10.003, 9.824, 11.675], [7.112, 8.808, 14.007], [2.221, 7.223, 14.038]]}, "run_times": ["melt and quench of 2 cells with the learned potential PET-MAD, 64 runs (163 atoms): 2,232 to 5,127 s each on 4 vCPUs (AMD EPYC, Intel Xeon).", "r²SCAN relaxation, 123 runs (163 atoms): 96 to 1,731 s each on 16 vCPUs (AMD EPYC, Intel Xeon).", "HSE06 single point, 3 runs (163 atoms): 412 to 767 s each on 16 vCPUs (AMD EPYC, Intel Xeon)."]}